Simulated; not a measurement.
{"formula": "Gd2Be2GeO7", "space_group": "P-42_1m", "property": "a calculation that gave no result", "of": {"calculation": "magnetocrystalline anisotropy", "settings": {"functional": "r2SCAN", "self-consistent": true}}, "method": {"name": "magnetocrystalline anisotropy, for the crystal as relaxed in r²SCAN", "program": "dft"}, "notes": ["The remaining notes are on the crystal's structure and ground state.", "The gap in r²SCAN is typically 20 to 30% too narrow, by our tests.", "r²SCAN can choose the wrong magnetic order, or give one to a crystal that really has none."], "caution": "The crystal's structure or ground state is in some doubt; see the notes after the results.", "structure": {"cell": {"a": 7.464, "c": 4.826}, "sites": [["Gd", "4e", 0.1588, 0.6588, 0.4957], ["Be", "4e", 0.3653, 0.8653, 0.0451], ["Ge", "2a", 0, 0, 0], ["O", "2c", 0, 0.5, 0.8203], ["O", "4e", 0.3577, 0.8577, 0.7181], ["O", "8f", 0.08, 0.1719, 0.7889]], "relaxed_in": "r²SCAN", "starting_structure": "a measured one from the Crystallography Open Database"}, "ground_state": {"method": "r²SCAN", "program": "dft", "energy_above_hull_meV_per_atom": 0, "magnetic_order": "antiferromagnetic", "kind_of_order_is_decided_in_this_method": false}, "notes_on_the_results": {"notes": ["The anisotropy is not settled, since the spins' response to spin–orbit coupling comes out unstable. An unstable response may be the method's fault, or the calculated collinear order may be no minimum.", "The remaining notes are on the crystal's structure and ground state.", "The magnetic order is undecided, since the lowest states are too close to rank with confidence."]}, "run_times": {"this_calculation": ["r²SCAN single point with force-theorem magnetic anisotropy, stopped by an error, 3 runs (24 atoms, 45 k-points, spin-polarised): 78 s to 1.8 min each on 16 vCPUs (AMD EPYC), summing to 4.5 min."]}}